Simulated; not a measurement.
{"material": "amorphous Al₇₁La₁₅Ba₁₄ oxynitride with 32% N", "nominal_atomic_percent": {"Al": 31.8, "Ba": 6.27, "La": 6.72, "N": 17.67, "O": 37.54}, "how_its_cells_were_made": "The learned potential PET-MAD-S 1.6 cooled 6 melts of about 101 atoms (starting temperature 3300 to 3900 K) at 72 to 85 K/ps, with its pressure corrected to DFT's, to 45% of their starting temperature, and then to 300 K in a few ps. VASP, in r²SCAN+rVV10 without spin, then relaxed each glass's atoms and volume at 0 K. Springs kept the hot anions from pairing. So fast a quench leaves more disorder than a real glass has, and the composition may really crystallise or unmix.", "cell": "Number 6 of 6. One cell's values scatter about the glass's.", "atoms_in_the_cell": {"Al": 31, "Ba": 7, "La": 7, "N": 18, "O": 37}, "structure": {"method": "A learned potential's quench, last relaxed in r²SCAN+rVV10 by our DFT code.", "cubic_cell_side_angstrom": 11.261, "positions_angstrom": {"Al": [[7.07, 7.85, 7.7], [2.83, 9.37, 9.41], [1.52, 9.53, 0.78], [3.54, 1.14, 8.36], [2.31, 11.15, 3.35], [4.26, 1.02, 5.7], [6.6, 5.83, 10.4], [10.36, 0.05, 0.72], [4.23, 6.47, 3.38], [10.29, 9.91, 8.36], [9.77, 8.39, 5.59], [10.68, 10.35, 3.14], [6.49, 2.23, 4.21], [8.07, 9.68, 10.07], [5.3, 10.5, 3.87], [10.98, 5.75, 6.32], [6.45, 3.66, 1.35], [3.82, 7.06, 0.37], [4.96, 6.17, 5.71], [6.99, 7.75, 4.63], [1.5, 2.74, 10.74], [6.59, 2.61, 9.66], [3.26, 4.39, 1.46], [6.29, 11.21, 8.19], [0.93, 0.46, 9.91], [0.82, 2.2, 1.93], [9.45, 6.91, 9.15], [6.5, 6.3, 2.35], [5.65, 8.71, 10.18], [9.13, 0.95, 9.17], [6.06, 8.72, 1.69]], "Ba": [[1.37, 7.43, 3.5], [7.5, 4.45, 6.97], [0.17, 3.05, 7.71], [9.29, 7.83, 1.16], [4.16, 0.9, 0.41], [7.42, 0.44, 1.51], [9.52, 3.76, 0.1]], "La": [[8.3, 11.22, 5.63], [4.26, 9.08, 6.5], [1.04, 0.07, 6.19], [9.69, 2.93, 4.15], [2.81, 3.72, 4.97], [1.03, 6.37, 10.09], [4.08, 5.65, 8.59]], "N": [[6.56, 9.4, 8.71], [9.49, 8.71, 9.38], [11.07, 9.7, 1.44], [3.66, 10.91, 4.58], [7.16, 5.34, 0.91], [5.14, 6.94, 10.27], [6.01, 6.09, 4.18], [2.86, 1.7, 6.69], [5.39, 1.31, 9.06], [0.3, 1.39, 0.23], [2.94, 5.25, 3.03], [5.49, 7.09, 7.15], [7.02, 9.0, 0.18], [8.1, 7.89, 6.12], [2.36, 1.6, 9.66], [8.95, 11.24, 10.73], [10.89, 0.39, 8.59], [4.89, 7.28, 1.87]], "O": [[6.61, 0.46, 3.99], [1.62, 1.55, 3.35], [9.88, 0.57, 2.47], [5.39, 10.23, 2.17], [3.05, 5.45, 11.26], [10.89, 3.44, 2.29], [6.13, 4.35, 9.43], [4.85, 2.38, 4.73], [5.93, 9.14, 4.76], [2.61, 7.74, 8.76], [7.25, 2.98, 2.81], [10.6, 6.19, 8.01], [10.08, 6.21, 10.67], [7.34, 7.87, 2.81], [4.75, 3.49, 1.45], [10.41, 1.19, 5.53], [3.06, 10.54, 8.09], [10.86, 7.09, 5.2], [7.71, 6.54, 9.01], [4.15, 9.55, 10.54], [1.26, 4.9, 6.29], [7.73, 2.35, 5.44], [0.69, 4.08, 10.01], [1.43, 10.04, 10.31], [0.94, 10.22, 4.06], [2.16, 7.86, 0.61], [8.1, 0.14, 7.95], [10.57, 9.55, 6.7], [5.53, 0.03, 6.58], [2.16, 3.05, 1.07], [9.53, 9.49, 4.17], [4.38, 4.71, 6.43], [3.65, 7.22, 4.93], [6.91, 2.49, 0.12], [9.85, 4.44, 5.9], [2.54, 10.59, 1.73], [8.39, 2.58, 9.09]]}}, "density": {"method": "The volume that VASP's r²SCAN+rVV10 gave after the learned potential's quench.", "known_error": "It was 4% from the measured density (root mean square) in 45 oxide glasses and dense films.", "g_per_cm3": 4.2}, "thermal_conductivity": {"method": "Calculated by the harmonic theory of Allen and Feldman, in r²SCAN+rVV10 without spin, by our plane-wave PAW DFT code. That relaxed the cell's atoms again at its volume, to 0.003 eV/Å, and found its force constants by perturbation theory, at 500 eV and Γ. They were interpolated to 4×4×4 wavevectors, with the long-ranged forces of the Born charges. A mode's diffusivity sums its couplings to the others by the heat flux, and we gave that sum's delta function a Gaussian's standard deviation of 1.3 meV, which is four spacings of the lower half of the modes. The modes have Bose–Einstein statistics, and the structure is frozen at every temperature. Anharmonicity, the long free paths of sound waves, any electrons' heat and a film's interfaces are left out.", "known_error": "It usually reads low, and it failed its check on films. For about 55 bulk oxide glasses at room temperature, it gave a median 0.8 of the measured value, and 0.65 to 1.1 for eight in ten. About a quarter of those were measured as diffusivities, which we multiplied by our own heat capacities. For 19 oxide and nitride films the median was 0.8 too, but that range was 0.5 to 1.6, and it predicted the changes between one laboratory's films no better than assuming none. In–Zn and In–Ga–Zn oxides read 0.45 to 0.75, and no oxide of Hf or Zr could be checked. Other temperatures are nearly unchecked, and the cold values can be much lower still, as Si₃N₄'s was at 100 K.", "at_300_k_w_per_m_k": 0.759, "along_x_y_and_z_at_300_k_w_per_m_k": [0.712, 0.74, 0.826], "by_temperature_w_per_m_k": {"100 K": 0.33, "150 K": 0.491, "200 K": 0.61, "250 K": 0.697, "300 K": 0.759, "400 K": 0.839, "500 K": 0.884, "600 K": 0.912}}, "dielectric_response": {"method": "Perturbation theory in r²SCAN+rVV10 by our DFT code, on a shifted 2×2×2 mesh, with the ions' part from the harmonic modes at Γ. One soft mode can dominate that part in a cell.", "known_error": "These weren't themselves checked against measurements. In 356 oxide cells both constants were a median 2% above those of a method in VASP, whose static constant erred by about 25% against measured oxides. That one was 1.6 to 1.8 times too high for five of nine films with much La or Zr, and only 0.4 to 0.6 of the four highest measured constants, those of Nb₂O₅, SrTa₂O₆, LaLuO₃ and a bismuth borate.", "electronic_dielectric_constant": 3.65, "static_dielectric_constant": 12.6, "mean_born_charges_e": {"Al": 2.51, "Ba": 2.69, "La": 3.93, "N": -2.44, "O": -2.16}}, "run_times": ["r²SCAN+rVV10 relaxation, perturbation theory with a field and Allen–Feldman sums in our DFT code (100 atoms): 473 s on 16 vCPUs (AMD EPYC)."]}